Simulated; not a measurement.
{"material": "amorphous Hf₀.₆La₀.₄O₁.₈ on monolayer WSe₂", "family": "amorphous insulators on monolayer channels", "design": {"channel": "WSe2", "host": "Hf", "guest": "La", "share": 0.4, "nitrogen": 0}, "what": "one cell of amorphous Hf₀.₆La₀.₄O₁.₈", "formula": "Hf21La14O63", "method": "Quenched from the melt with the learned potential PET-MAD, which also gave the vibrations, and relaxed with its cell in r²SCAN (our DFT code). The gap with vibrations is from one snapshot, so its difference from the gap at rest is noisy. A gap is at Γ. It passes over one filled level for every 20 anions, and up to as many empty ones that are spread over fewer than ten atoms. The optical permittivity is from r²SCAN in VASP.", "check_against_measurements": {"summary": "This method failed its check, against 20 barriers for holes by photoemission on MoS₂ and WS₂ of one or more layers. A change of insulator was 1.31 eV off (root mean square), where 0.5 was allowed and predicting no change gives 1.28. The values were 1.0 eV off, and the worst, one each of TiO₂ and ZnO, 2.5 eV. Three changes of channel on silica were 0.95 eV off, against 0.57. Six conduction edges by internal photoemission were from 0.4 eV too low to 1.4 eV too high. These figures are from before hydrogen was tethered to the anions in the melt. The channel's gap, which the barrier for electrons subtracts, is unchecked, as are the density, the permittivity and the bonds.", "properties": {}}, "caveats": ["By our own rule, a cell is partly crystallised if its cations' strongest Bragg peak is over half a perfect crystal's. Glassy ones have 0.15 to 0.4 of it, and some lie between.", "The hybrid's gaps of these glasses can miss those of real films by about 2 eV either way. Silica's is 9.9 eV against a measured 8.9 (Afanas'ev and Stesmans, 2000)."], "quench_ps": 14.1, "partly_crystallised": false, "density_g_cm3": 7.894, "optical_permittivity_zz": 4.172, "gap_ev": {"r2scan": 4.372, "hse06": 5.464, "dielectric_dependent_pbe0": 6.117, "dielectric_dependent_pbe0_with_vibrations": 5.857}, "cations": {"Hf": {"anions_around": 6.095, "median_bond_angstrom": 2.089}, "La": {"anions_around": 7.286, "median_bond_angstrom": 2.509}}, "largest_force_left_ev_angstrom": 0.04, "structure_from_learned_potential": {"lattice_angstrom": [[11.191, 0.0, 0.0], [0.0, 11.191, 0.0], [0.0, 0.0, 11.191]], "sites_fractional": [["O", 0.843, 0.6889, 0.4163], ["La", 0.431, 0.3799, 0.566], ["O", 0.1129, 0.4811, 0.3455], ["O", 0.8493, 0.3603, 0.0715], ["Hf", 0.2261, 0.3676, 0.2484], ["La", 0.1275, 0.2351, 0.6043], ["O", 0.4012, 0.3783, 0.3462], ["La", 0.0186, 0.5317, 0.0832], ["O", 0.3095, 0.5628, 0.5165], ["O", 0.1884, 0.0336, 0.5205], ["Hf", 0.257, 0.0955, 0.185], ["O", 0.3332, 0.6244, 0.2876], ["O", 0.7651, 0.1005, 0.3586], ["O", 0.3334, 0.2091, 0.5707], ["O", 0.2494, 0.8024, 0.4408], ["Hf", 0.1748, 0.5562, 0.632], ["Hf", 0.5891, 0.055, 0.3166], ["Hf", 0.3676, 0.0613, 0.487], ["O", 0.7239, 0.1193, 0.6709], ["Hf", 0.8944, 0.7599, 0.5722], ["O", 0.8162, 0.6326, 0.1151], ["O", 0.3971, 0.0557, 0.3069], ["La", 0.9929, 0.0555, 0.3629], ["Hf", 0.7944, 0.7282, 0.9594], ["O", 0.3272, 0.2585, 0.1355], ["O", 0.0694, 0.6574, 0.5199], ["O", 0.8149, 0.8872, 0.8738], ["O", 0.0971, 0.1463, 0.7876], ["O", 0.8383, 0.5482, 0.8997], ["La", 0.5962, 0.9466, 0.7017], ["O", 0.4922, 0.8465, 0.8662], ["O", 0.8601, 0.1635, 0.8974], ["Hf", 0.7001, 0.2406, 0.8078], ["O", 0.524, 0.6844, 0.6656], ["O", 0.4246, 0.9242, 0.5808], ["O", 0.5716, 0.3345, 0.716], ["O", 0.8147, 0.3567, 0.7228], ["O", 0.6125, 0.0985, 0.8916], ["O", 0.3519, 0.0174, 0.038], ["La", 0.449, 0.7296, 0.4545], ["Hf", 0.7128, 0.4839, 0.057], ["Hf", 0.0469, 0.8498, 0.1214], ["Hf", 0.1796, 0.652, 0.3588], ["O", 0.2514, 0.3993, 0.6891], ["O", 0.0378, 0.3795, 0.9035], ["O", 0.2331, 0.4832, 0.0951], ["La", 0.7773, 0.0187, 0.0347], ["O", 0.9295, 0.1408, 0.5575], ["Hf", 0.751, 0.2017, 0.5094], ["La", 0.9043, 0.4925, 0.4503], ["O", 0.7709, 0.872, 0.6246], ["O", 0.0013, 0.8921, 0.4935], ["O", 0.0321, 0.4317, 0.6126], ["O", 0.1796, 0.2003, 0.3171], ["O", 0.2477, 0.7201, 0.6913], ["O", 0.5826, 0.5963, 0.3653], ["O", 0.136, 0.9664, 0.2253], ["La", 0.9179, 0.0206, 0.7341], ["Hf", 0.5, 0.9053, 0.0389], ["O", 0.2172, 0.9286, 0.7612], ["O", 0.0933, 0.5873, 0.7999], ["O", 0.5584, 0.1225, 0.4825], ["Hf", 0.2228, 0.0608, 0.888], ["O", 0.6789, 0.8326, 0.0586], ["O", 0.1035, 0.9232, 0.9623], ["O", 0.1412, 0.1418, 0.0349], ["O", 0.9904, 0.7294, 0.9795], ["Hf", 0.3974, 0.7083, 0.7943], ["La", 0.5019, 0.2231, 0.0339], ["O", 0.5838, 0.0405, 0.1311], ["O", 0.0896, 0.7006, 0.2101], ["O", 0.3397, 0.2005, 0.8755], ["O", 0.2763, 0.7276, 0.9377], ["O", 0.5988, 0.8876, 0.363], ["La", 0.3966, 0.6138, 0.0928], ["O", 0.6591, 0.355, 0.4661], ["Hf", 0.807, 0.2769, 0.2358], ["O", 0.0175, 0.8196, 0.7069], ["La", 0.7172, 0.7459, 0.2665], ["O", 0.8911, 0.893, 0.1813], ["O", 0.7554, 0.4542, 0.2517], ["O", 0.4572, 0.795, 0.1578], ["O", 0.4156, 0.5423, 0.8508], ["O", 0.8864, 0.2921, 0.3937], ["Hf", 0.9417, 0.4752, 0.7714], ["Hf", 0.992, 0.24, 0.0154], ["La", 0.6427, 0.5276, 0.7596], ["Hf", 0.5742, 0.4257, 0.3123], ["O", 0.8507, 0.5986, 0.6555], ["Hf", 0.1621, 0.8662, 0.5838], ["O", 0.5475, 0.4642, 0.1326], ["O", 0.6387, 0.6232, 0.9472], ["O", 0.6478, 0.3587, 0.9383], ["O", 0.6285, 0.2483, 0.2292], ["Hf", 0.1252, 0.774, 0.851], ["O", 0.9036, 0.1462, 0.1535], ["La", 0.2599, 0.3857, 0.8949], ["O", 0.0642, 0.3389, 0.1528]]}, "structure_after_r2scan": {"lattice_angstrom": [[11.076, 0.135, -0.452], [0.135, 11.397, 0.245], [-0.452, 0.245, 11.192]], "sites_fractional": [["O", 0.8299, 0.6869, 0.4119], ["La", 0.4156, 0.3849, 0.562], ["O", 0.1384, 0.4736, 0.3343], ["O", 0.851, 0.3723, 0.0794], ["Hf", 0.2366, 0.3527, 0.247], ["La", 0.1083, 0.2407, 0.5896], ["O", 0.4095, 0.3807, 0.3376], ["La", 0.0149, 0.5275, 0.1064], ["O", 0.3012, 0.5661, 0.5267], ["O", 0.1744, 0.032, 0.509], ["Hf", 0.2637, 0.0895, 0.1722], ["O", 0.3438, 0.6441, 0.3074], ["O", 0.7637, 0.1026, 0.3404], ["O", 0.3241, 0.2122, 0.555], ["O", 0.2435, 0.7968, 0.4521], ["Hf", 0.1712, 0.5583, 0.6437], ["Hf", 0.5928, 0.0244, 0.3231], ["Hf", 0.343, 0.0716, 0.4665], ["O", 0.7283, 0.1294, 0.6782], ["Hf", 0.8841, 0.7654, 0.5615], ["O", 0.8142, 0.6301, 0.1102], ["O", 0.4064, 0.0383, 0.3004], ["La", 0.9942, 0.0385, 0.3483], ["Hf", 0.79, 0.732, 0.9547], ["O", 0.3313, 0.2532, 0.1262], ["O", 0.0624, 0.6436, 0.5148], ["O", 0.7982, 0.8926, 0.8678], ["O", 0.0914, 0.1531, 0.7722], ["O", 0.8351, 0.5546, 0.8994], ["La", 0.5973, 0.9584, 0.6984], ["O", 0.4929, 0.8574, 0.8627], ["O", 0.8603, 0.1676, 0.9041], ["Hf", 0.7008, 0.2487, 0.8054], ["O", 0.5127, 0.6866, 0.6745], ["O", 0.4176, 0.9388, 0.569], ["O", 0.5715, 0.349, 0.7041], ["O", 0.8133, 0.3709, 0.7367], ["O", 0.6135, 0.1101, 0.8882], ["O", 0.3519, 0.0123, 0.0352], ["La", 0.4528, 0.7377, 0.4645], ["Hf", 0.7047, 0.4885, 0.0485], ["Hf", 0.0579, 0.8478, 0.1146], ["Hf", 0.1843, 0.6415, 0.3733], ["O", 0.2505, 0.3981, 0.6902], ["O", 0.0358, 0.3832, 0.9173], ["O", 0.2299, 0.4736, 0.0987], ["La", 0.7786, 0.0195, 0.0374], ["O", 0.9274, 0.1132, 0.5583], ["Hf", 0.755, 0.1794, 0.5028], ["La", 0.8624, 0.4879, 0.4688], ["O", 0.7674, 0.8809, 0.6133], ["O", 0.9983, 0.8783, 0.4775], ["O", 0.0234, 0.4353, 0.6279], ["O", 0.2142, 0.18, 0.3196], ["O", 0.248, 0.7207, 0.7039], ["O", 0.5914, 0.5729, 0.4072], ["O", 0.1492, 0.9628, 0.2159], ["La", 0.9221, 0.0155, 0.7454], ["Hf", 0.5033, 0.9004, 0.0363], ["O", 0.2074, 0.9336, 0.7579], ["O", 0.0997, 0.5876, 0.8091], ["O", 0.5793, 0.1033, 0.4793], ["Hf", 0.2181, 0.0626, 0.8803], ["O", 0.6841, 0.8332, 0.0575], ["O", 0.0896, 0.9268, 0.9473], ["O", 0.1373, 0.1414, 0.0234], ["O", 0.9921, 0.7284, 0.977], ["Hf", 0.4062, 0.7062, 0.8118], ["La", 0.5042, 0.2137, 0.0252], ["O", 0.5889, 0.0344, 0.1341], ["O", 0.1066, 0.6973, 0.2066], ["O", 0.3344, 0.1962, 0.8721], ["O", 0.2864, 0.7518, 0.9474], ["O", 0.6114, 0.8626, 0.3713], ["La", 0.3677, 0.6221, 0.1099], ["O", 0.6791, 0.3395, 0.4594], ["Hf", 0.815, 0.2837, 0.2417], ["O", 0.0153, 0.8154, 0.6989], ["La", 0.6878, 0.71, 0.2529], ["O", 0.9108, 0.8992, 0.175], ["O", 0.7713, 0.4607, 0.2677], ["O", 0.4797, 0.7855, 0.158], ["O", 0.3927, 0.5455, 0.8798], ["O", 0.9071, 0.2839, 0.4039], ["Hf", 0.9436, 0.4845, 0.7817], ["Hf", 0.987, 0.244, 0.023], ["La", 0.6514, 0.5344, 0.7454], ["Hf", 0.5814, 0.4265, 0.3142], ["O", 0.8417, 0.6083, 0.6555], ["Hf", 0.161, 0.8671, 0.5832], ["O", 0.5646, 0.5255, 0.1503], ["O", 0.6324, 0.6349, 0.9249], ["O", 0.6401, 0.3649, 0.9357], ["O", 0.6336, 0.2845, 0.201], ["Hf", 0.1249, 0.7739, 0.8519], ["O", 0.9018, 0.152, 0.1573], ["La", 0.2537, 0.3827, 0.902], ["O", 0.0676, 0.3246, 0.1655]]}, "run_times": ["r²SCAN and HSE06 on the channel in our DFT code, 2 runs (3 to 12 atoms): 24 to 45 s each on 16 vCPUs (AMD EPYC, Intel Xeon).", "melt, quench and vibrations of the glass with PET-MAD, 6 runs (98 atoms): 1,473 to 1,861 s each on 4 vCPUs (AMD EPYC).", "r²SCAN relaxation of the glass in our DFT code, 6 runs (98 atoms): 194 to 507 s each on 16 vCPUs (AMD EPYC, Intel Xeon).", "levels of the glass in our DFT code, once with HSE06 and twice with dielectric-dependent PBE0, 6 runs (98 atoms): 481 to 1,260 s each on 16 vCPUs (AMD EPYC, Intel Xeon).", "melt and quench of the film with PET-MAD, 16 runs (124 atoms): 1,356 to 2,573 s each on 4 vCPUs (AMD EPYC).", "relaxation of the sheet on the film with PET-MAD and D3, 16 runs (160 atoms): 383 to 1,130 s each on 4 vCPUs (AMD EPYC).", "r²SCAN+rVV10 relaxation of the stack in our DFT code, 16 runs (160 atoms): 116 to 248 s each on 16 vCPUs (AMD EPYC, Intel Xeon)."]}